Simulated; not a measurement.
{"formula": "SnCl2", "space_group": "Pnma", "property": "electric field gradients and quadrupole couplings", "method": {"name": "r²SCAN+rVV10", "program": "dft", "known_error": "In our tests on 74 crystals, 83 quadrupole couplings of various elements lay typically 10% from the measured ones, and within 25% four times in five, though small ones can be far off."}, "notes": ["The gradients are for atoms at rest. Vzz is the tensor's principal value of largest size. A coupling is the size of eQVzz/h, for the isotope's tabulated quadrupole moment Q (Stone, IAEA, INDC(NDS)-0833, 2021). A site's number counts its element's sites in the structure's order.", "Spin–orbit coupling is left out, which can move the gradients at and beside Sn. In our tests it moved some heavy elements' by next to nothing, and Bi's in Bi₂Se₃ by over half.", "The remaining notes are on the crystal's structure and ground state.", "The gap of a halide in r²SCAN+rVV10 is typically 25 to 35% too narrow, by our tests."], "structure": {"cell": {"a": 7.827, "b": 4.316, "c": 9.304}, "sites": [["Sn", "4c", 0.2305, 0.25, 0.0708], ["Cl", "4c", 0.0226, 0.25, 0.8479], ["Cl", "4c", 0.143, 0.25, 0.4223]], "relaxed_in": "r²SCAN+rVV10", "starting_structure": "a measured one from the Crystallography Open Database"}, "values": {"sites": {"Sn": {"Vzz_1e21_V_per_m2": -8.1, "asymmetry": 0.67}, "Cl1": {"Vzz_1e21_V_per_m2": 6.25, "asymmetry": 0.06, "Vzz_axis": "towards a neighbouring Sn", "isotope": "35Cl", "quadrupole_coupling_size_MHz": 12.4, "highest_NQR_line_MHz": 6.18}, "Cl2": {"Vzz_1e21_V_per_m2": -7.31, "asymmetry": 0.53, "Vzz_axis": "at 89° to its shortest bond (to Sn)", "isotope": "35Cl", "quadrupole_coupling_size_MHz": 14.4, "highest_NQR_line_MHz": 7.54}}}, "ground_state": {"method": "r²SCAN+rVV10", "program": "dft", "energy_above_hull_meV_per_atom": 0, "magnetic_order": "none"}, "notes_on_the_results": {"notes": ["By Löwdin's projections, Cl1's p orbital along the axis of Vzz holds 1.72 electrons, and the two across it 1.86 each on average; Cl2's p orbital along the axis of Vzz holds 1.90 electrons, and the two across it 1.76 each on average. These counts move charge from anions to cations, so they compare only between sites with like neighbours, and to about 0.03 electron. In our tests an imbalance of under 0.2 electron followed the gradient poorly."]}, "run_times": {"this_property": ["r²SCAN+rVV10 single point with electric field gradients (12 atoms, 126 k-points): 14 s on 4 vCPUs (AMD EPYC).", "r²SCAN+rVV10 single point (12 atoms, 126 k-points): 23 s on 4 vCPUs (AMD EPYC).", "Together these used 2.5 vCPU-minutes."]}}